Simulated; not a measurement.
{"formula": "LiCa2Al", "space_group": "Fm-3m", "property": "plasma frequency and Fermi velocity", "method": {"name": "r²SCAN", "program": "The DFT code and BoltzTraP2 26.3.1", "known_error": "In our tests on 28 metals, its plasma frequencies missed the measured ones by 13% in the median and were mostly too high, most of all in the magnets Fe and FeSn, at 1.7 and 2.6 times the measured."}, "notes": ["BoltzTraP2 interpolated the bands from 165 irreducible k-points. The sums over the Fermi surface are at 300 K, without spin–orbit coupling. The plasma frequency is Drude's, unscreened. All electrons are taken to have one mean free path λ, which isn't calculated. Correlations that make electrons heavier are left out."], "structure": {"cell": {"a": 7.618}, "sites": [["Li", "4a", 0, 0, 0], ["Ca", "8c", 0.25, 0.25, 0.25], ["Al", "4b", 0.5, 0.5, 0.5]], "relaxed_in": "r²SCAN", "starting_structure": "a calculated one from the Open Quantum Materials Database"}, "values": {"plasma_frequency_eV": 2.78, "rms_fermi_velocity_1e5_m_per_s": 3.38, "resistivity_times_mean_free_path_1e-16_ohm_m2": 24.3}, "ground_state": {"method": "r²SCAN", "program": "dft", "energy_above_hull_meV_per_atom": 0, "magnetic_order": "none"}, "notes_on_the_results": {"notes": ["On their own k-mesh, these sums have 0.72 states per eV and atom at the Fermi level."]}, "run_times": {"this_property": ["r²SCAN single point with band energies, 5 runs (4 atoms, 432 k-points): from 3 s (bands at 35 k-points) to 20 s (bands at 320 k-points) on 4 vCPUs, summing to 41 s.", "BoltzTraP2, band interpolation and Boltzmann transport, 3 runs (4 atoms, 4 bands): from 4 s (35 irreducible k-points) to 5 s (72 irreducible k-points) on 4 vCPUs (AMD EPYC), summing to 13 s.", "Together these used 3.6 vCPU-minutes."]}}